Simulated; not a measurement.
{"formula": "Tl2BaThI8", "space_group": "P2/m", "property": "orbital make-up of the electronic states", "method": {"name": "r²SCAN+rVV10, with Löwdin's projections of the states", "program": "our DFT code", "known_error": "In our tests on 61 crystals, our DFT code and VASP agreed within 0.05 eV on a centre and 1 point on a share nine times in ten, but another choice of orbitals often changes a share by 10 to 60% of itself, and typically moves a centre by 0.1 eV, or by 0.3 for an early metal's d and 0.7 for a metal's p."}, "notes": ["Our DFT code projects the states on free atoms' orbitals, made orthogonal by Löwdin's method, and our own script averages over energy, so counts and shares are approximate.", "A shell's centre is the mean energy of the middle 80% of its filled states, over all its element's atoms, and its marks are the means around their 10% and 90% points. Its count includes its share of the bonds, so a formally empty shell has one too.", "The shares of the highest filled and the lowest empty state are means over any states that are degenerate with them. Those within 0.3 eV can differ, since a flatter band nearby can outweigh that state.", "In reality the 5f states of Th are much changed by spin–orbit coupling and by correlation, which are left out, so their figures are only a rough guide.", "The rest of the states lies in shells that aren't named, such as most elements' outer s, or in no orbital, as between the atoms. Most metals' empty p shells aren't projected on, so their neighbours' counts and shares take in part of that weight.", "The empty d shell of Ba is projected on for the shares, and not for the counts.", "The d shells of Ba and Th are wide enough to take in part of the neighbours' states, so their weight in the filled states can be too high.", "The f shell of Th is empty in the free atom, so its count is mixed in from other states, and its weight in the filled states depends much on the projection.", "r²SCAN puts the empty f levels of Th too low, so their share of the lowest empty states can be too high.", "The remaining notes are on the crystal's structure and ground state.", "Without spin–orbit coupling, the gap in r²SCAN+rVV10 of a halide of Tl or Pb is typically about 10% too narrow.", "With spin–orbit coupling a gap in r²SCAN+rVV10 is usually too narrow, so it needn't be nearer the real one than the gap without."], "structure": {"cell": {"a": 7.604, "b": 9.837, "c": 7.871, "beta": 91.39}, "sites": [["Tl", "2i", 0, 0.2492, 0], ["Ba", "1g", 0.5, 0, 0.5], ["Th", "1h", 0.5, 0.5, 0.5], ["I", "2m", 0.255, 0, 0.1401], ["I", "2n", 0.294, 0.5, 0.1657], ["I", "4o", 0.2512, 0.2767, 0.6329]], "relaxed_in": "r²SCAN+rVV10", "starting_structure": "a calculated one from the Alexandria database"}, "values": {"filled_shells": {"Tl 6s": {"electrons_per_atom": 2.0, "centre_eV": -3.9, "lower_mark_eV": -4.8, "upper_mark_eV": -0.3}, "Tl 6p": {"electrons_per_atom": 1.0, "centre_eV": null, "lower_mark_eV": null, "upper_mark_eV": -0.9}, "Ba 5p": {"electrons_per_atom": 6.0, "centre_eV": -12.77, "lower_mark_eV": -13.0, "upper_mark_eV": -11.7}, "Th 6d": {"electrons_per_atom": 2.3, "centre_eV": null, "lower_mark_eV": null, "upper_mark_eV": -1.6}, "Th 5f": {"electrons_per_atom": 0.6, "centre_eV": -1.43, "lower_mark_eV": -2.9, "upper_mark_eV": -0.7}, "I 5p": {"electrons_per_atom": 5.3, "centre_eV": -1.63, "lower_mark_eV": -2.8, "upper_mark_eV": -0.6}}, "shares_within_0.3_eV_of_the_valence_band_top_percent": {"I 5p": 76, "Tl 6s": 18, "Tl 6p": 2, "Ba 5d": 1, "Th 6d": 1, "Th 5f": 1, "the rest": 1}, "shares_within_0.3_eV_of_the_conduction_band_bottom_percent": {"Th 5f": 77, "Th 6d": 11, "Tl 6p": 3, "Ba 5d": 3, "I 5p": 3, "the rest": 3}, "shares_of_the_highest_filled_state_percent": {"I 5p": 73, "Tl 6s": 20, "Th 5f": 2, "Ba 5d": 2, "Tl 6p": 1, "the rest": 1}, "shares_of_the_lowest_empty_state_percent": {"Th 6d": 63, "Tl 6p": 13, "Ba 5d": 12, "I 5p": 6, "the rest": 6}}, "ground_state": {"method": "r²SCAN+rVV10", "program": "our DFT code", "energy_above_hull_meV_per_atom": 94, "magnetic_order": "none"}, "notes_on_the_results": {"notes": ["Part of Tl 6p lies far down, among the s bands, which pull its lower mark down to −11.7 eV, and can pull its centre too, which comes out at −3.47 eV, so neither is given as a value.", "Part of Th 6d lies far down, among the s bands, which pull its lower mark down to −11.0 eV, and can pull its centre too, which comes out at −3.22 eV, so neither is given as a value.", "Energies are from the valence-band top, and states are counted down to −12 eV, or −17 for Tl 6s, Tl 6p, Ba 5p, Th 6d and I 5p. A shell may have gaps between its marks, so its centre is a mean and needn't be a level. Weight in a distant band can pull a mark far out, and the centre too.", "The highest energy at which Ba 5p holds most of the states is −12.82 eV, and the next band begins 0.45 eV above that.", "These states are calculated without spin–orbit coupling, which would split Ba 5p, I 5p, Th 5f, Th 6d and Tl 6p."]}, "run_times": {"this_property": ["Our DFT code, r²SCAN+rVV10 single point with density of states, 2 runs (12 atoms, 48 k-points, 336-point k-mesh for the density of states): 85 s to 1.8 min each on 16 vCPUs (Intel Xeon).", "Of these, the runs added for the analysis of the shells (methods run: r²SCAN+rVV10) used 23 vCPU-minutes.", "Of these, the runs added for the analysis of the band edges (methods run: r²SCAN+rVV10) used 29 vCPU-minutes.", "A calculation may also rest on runs that weren't added for it."]}}